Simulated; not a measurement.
{"formula": "Sc3Co2RuSn3", "space_group": "P-62m", "property": "Bader charges", "method": {"name": "r²SCAN, with Bader's analysis of the density", "program": "our DFT code", "known_error": "In our tests on over 100 crystals, our DFT code's and VASP's mean charges of an element differed by 0.01 e in the median, and by about 0.3 e at most, in perchlorates, where our DFT code's match a calculation with all the electrons."}, "notes": ["A Bader charge is not an oxidation state: in a salt it's usually smaller, and in an alloy it also counts how the atoms share the space.", "Our own script averages the atoms' charges, and gives any maximum of the density on a bond between two like atoms of a non-metal or metalloid to those atoms.", "Electrons between the atoms, as in an electride, count as an atom's unless the density has a maximum there.", "The values leave out spin–orbit coupling.", "The remaining notes are on the crystal's structure and ground state.", "r²SCAN puts the magnetic metals Cr, Fe and Co too low in energy beside many of their compounds, so one that has been made can seem unstable, most of all where that element is among its competing phases.", "r²SCAN can give a metal moments that are too large, or that the real one lacks, and can choose the wrong order."], "caution": "The crystal's structure or ground state is in some doubt; see the notes after the results.", "structure": {"cell": {"a": 7.46, "c": 3.364}, "sites": [["Sc", "3f", 0.3867, 0, 0], ["Co", "2d", "1/3", "2/3", 0.5], ["Ru", "1a", 0, 0, 0], ["Sn", "3g", 0.7127, 0, 0.5]], "relaxed_in": "r²SCAN", "starting_structure": "a calculated one from the Alexandria database"}, "values": {"mean_charges_e": {"Sc": 1.5, "Co": -1.03, "Ru": -1.09, "Sn": -0.45}, "mean_basin_volumes_Å3": {"Sc": 11.3, "Co": 19.7, "Ru": 20.3, "Sn": 22.9}}, "ground_state": {"method": "r²SCAN", "program": "our DFT code", "energy_above_hull_meV_per_atom": 63, "magnetic_order": "antiferromagnetic"}, "notes_on_the_results": {"notes": ["The remaining notes are on the crystal's structure and ground state.", "In its magnetic order, a distortion shifts atoms by up to 0.02 Å, which is averaged out in the structure that is given."]}, "run_times": {"this_property": ["Our DFT code, r²SCAN single point with Bader charges (18 atoms, 360 k-points, spin-polarised): 4.1 min on 16 vCPUs (AMD EPYC)."]}}